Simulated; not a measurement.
{"formula": "Mg2Ag8Sn", "space_group": "C2/m", "property": "orbital make-up of the electronic states", "method": {"name": "r²SCAN, with Löwdin's projections of the states", "program": "our DFT code", "known_error": "In our tests on 61 crystals, our DFT code and VASP agreed within 0.05 eV on a centre and 1 point on a share nine times in ten, but another choice of orbitals often changes a share by 10 to 60% of itself, and typically moves a centre by 0.1 eV, or by 0.3 for an early metal's d and 0.7 for a metal's p."}, "notes": ["Our DFT code projects the states on free atoms' orbitals, made orthogonal by Löwdin's method, and our own script averages over energy, so counts and shares are approximate.", "A shell's centre is the mean energy of the middle 80% of its filled states, over all its element's atoms, and its marks are the means around their 10% and 90% points. Its count includes its share of the bonds, so a formally empty shell has one too.", "Energies are from the Fermi level, and states are counted down to −12 eV, or −17 for Sn 5s and Sn 5p. A shell may have gaps between its marks, so its centre is a mean and needn't be a level. Weight in a distant band can pull a mark far out, and the centre too.", "Densities of states are of both spins, and are converged to about 5%, except beside narrow peaks and in dips. Those at the Fermi level are averaged over about 0.1 eV, so beside a steep edge they take in its tail.", "These states are calculated without spin–orbit coupling, which would split Sn 5p.", "The remaining notes are on the crystal's structure and ground state.", "r²SCAN puts grey tin, the reference for Sn, about 0.1 eV per atom too far below white tin, the metal (against the real difference in Mehl et al., arXiv:2010.07168). So a metal's formation energy can be about 0.1 eV too high for each Sn atom, as our fit to measured intermetallics also finds, with a wide scatter. That changes its energy above the hull only where elemental Sn is a competing phase."], "caution": "Some of these results are doubtful; see the notes after them.", "values": {"filled_shells": {"Ag 4d": {"electrons_per_atom": 9.9, "centre_eV": -5.11, "lower_mark_eV": -6.2, "upper_mark_eV": -4.0}, "Sn 5s": {"electrons_per_atom": 1.7, "centre_eV": -7.47, "lower_mark_eV": -9.5, "upper_mark_eV": -1.8}, "Sn 5p": {"electrons_per_atom": 3.3, "centre_eV": -3.34, "lower_mark_eV": -6.5, "upper_mark_eV": -0.5}}, "states_at_the_fermi_level_per_eV_per_atom": 0.26, "mean_states_per_eV_per_atom_in_ranges_from_the_fermi_level": {"−1.5 to 0 eV": 0.28, "−0.3 to 0 eV": 0.26, "0 to 0.3 eV": 0.28, "0 to 1.5 eV": 0.26}, "shares_at_the_fermi_level_percent": {"Sn 5p": 22, "Ag 4d": 10, "Sn 5s": 2, "the rest": 66}, "states_at_the_fermi_level_per_eV_per_atom_of_its_element": {"Ag 4d": 0.035, "Sn 5s": 0.063, "Sn 5p": 0.64}}, "structure": {"cell": {"a": 14.874, "b": 4.211, "c": 6.569, "beta": 105.5}, "sites": [["Mg", "4i", 0.2776, 0, 0.3515], ["Ag", "4i", 0.0944, 0, 0.4555], ["Ag", "4i", 0.1811, 0, 0.9073], ["Ag", "4i", 0.3571, 0, 0.81], ["Ag", "4i", 0.4571, 0, 0.2792], ["Sn", "2a", 0, 0, 0]], "relaxed_in": "r²SCAN", "starting_structure": "a calculated one from the Alexandria database"}, "ground_state": {"method": "r²SCAN", "program": "our DFT code", "energy_above_hull_meV_per_atom": 27, "magnetic_order": "none"}, "notes_on_the_results": {"notes": ["Within 1.5 eV of the Fermi level the density of states, per eV and atom and averaged over about 0.1 eV, is highest (0.31) at −1.45 eV. Within 1.5 eV of the Fermi level it is lowest (0.24) at +1.00 eV.", "The rest of the states lies in shells that aren't named, such as most elements' outer s, or in no orbital, as between the atoms. At the Fermi level it is so large that the named shells are a poor description. Most metals' empty p shells aren't projected on, so their neighbours' counts and shares take in part of that weight."]}, "run_times": {"this_property": ["Our DFT code, r²SCAN single point with density of states (11 atoms, 486 k-points, 2,816-point k-mesh for the density of states): 1.9 min on 16 vCPUs (Intel Xeon)."]}}